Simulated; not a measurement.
{"formula": "LiSn2BrCl4", "space_group": "C2/m", "property": "point defect", "of": {"defect": "Br vacancy"}, "method": {"name": "DD-RSH-CAM supercell at one k-point, with the atoms held where r²SCAN+rVV10 left them after a search in PBEsol, and corrected for its size", "program": "VASP 6.6.1, with our DFT code for the band gap and the permittivities, and pydefect 0.10.1 for the correction", "known_error": "Seven anion vacancies' levels were 0.2 eV from measured ones on average."}, "notes": ["Charges from +1 to −1 were calculated, in a supercell of 48 atoms whose images lie 10.3 Å apart. There, at one mean-value k-point, away from Γ, VASP relaxed seven defect structures with PBEsol, and then, with r²SCAN+rVV10, the best at each charge that the defect held. A relaxation stops, often at its first step in the second functional, once it is predicted to gain under 4 meV more in the first or 8 meV in the second, and that gain is counted. One that runs out of steps may have up to 50 meV left. The size correction (after Kumagai and Oba) uses a static permittivity taken as 16 to over 200 by axis. In our DFT code's perturbation theory with r²SCAN a polar vibration is imaginary, at 20i cm⁻¹, so the crystal has no static permittivity of its own, and that vibration is taken as real and very soft.", "Only the nearest neighbours are listed, so longer bonds may be left out.", "The remaining notes are on the crystal's structure and ground state.", "The gap of a halide in r²SCAN+rVV10 is typically 25 to 35% too narrow, by our tests.", "With spin–orbit coupling a gap in r²SCAN+rVV10 is usually too narrow, so it needn't be nearer the real one than the gap without."], "caution": "Some of these results are doubtful; see the notes after them.", "values": {"host_band_gap_eV": 4.01, "stable_charges": [1, -1], "transition_levels": [{"charges": "+1/-1", "above_valence_band_eV": 2.72, "below_conduction_band_eV": 1.29}]}, "structure": {"cell": {"a": 12.23, "b": 3.956, "c": 8.868, "beta": 114.95}, "sites": [["Li", "2a", 0, 0, 0], ["Sn", "4i", 0.1904, 0, 0.7324], ["Br", "2d", 0, 0.5, 0.5], ["Cl", "4i", 0.1619, 0, 0.297], ["Cl", "4i", 0.3805, 0, 0.0549]], "relaxed_in": "r²SCAN+rVV10", "starting_structure": "a calculated one from the Alexandria database"}, "ground_state": {"method": "r²SCAN+rVV10", "program": "our DFT code", "energy_above_hull_meV_per_atom": 35, "magnetic_order": "none"}, "notes_on_the_results": {"notes": ["By its imaginary polar vibration the perfect crystal would distort at 0 K, and these numbers are for the undistorted form.", "VASP then ran DD-RSH-CAM on three of the defect's structures and on the perfect cell, with the atoms held. Those are the states that were stable in r²SCAN or might become so, and the hybrid hasn't tested any other charge. The valence-band top is the perfect cell's highest level, moved by r²SCAN's step from its k-point to the true top, and the gap of 4.0 eV is DD-RSH-CAM's by our DFT code. These values leave out spin–orbit coupling, which narrows the ground state's gap by 0.11 eV. DD-RSH-CAM's share of exact exchange falls from 100% at short range to 20% at long range, which is the inverse of the crystal's electronic permittivity, and is half way between at 0.4 Å.", "As the Fermi level rises through the gap, the defect's charge goes from +1 to −1. (+1/−1) lies 2.72 eV above the valence-band top and 1.29 eV below the conduction-band bottom. It takes more than one electron at once (negative U), and there the charge 0 lies 0.24 eV higher.", "Counting from the valence-band top, the study from r²SCAN+rVV10's energies, in HSE06's gap of 3.4 eV, has (+1/−1) at 2.29 eV. That puts (+1/−1) 1.14 eV below HSE06's conduction-band bottom.", "At a charge of +1, its 4 nearest Sn (at first 3.09 Å away) move about 0.15 Å outwards, and its 8 nearest Cl (at first 3.58 to 3.75 Å away) move by under 0.05 Å on average. At a charge of −1, one Sn atom nearby moves 1.0 Å towards the site, and then has 1 Br at 2.82 Å, 3 Cl at 2.90 to 3.25 Å and 1 Sn at 3.08 Å, while 3 other Sn atoms move 0.7 to 0.9 Å towards the site.", "At a charge of 0 at least one starting structure didn't settle, or rearranged the whole cell, and is left out."]}, "run_times": {"this_property": ["Our DFT code, r²SCAN DFPT permittivity and Born charges with their ground state (8 atoms, 108 k-points, further k-points of its own for the field's response): 15 s on 16 vCPUs (Intel Xeon).", "Our DFT code, RPA@r²SCAN dielectric matrix at one q-point with its ground state (8 atoms, 3 k-points, 811 empty bands, 150 eV screening cutoff): 7 s on 16 vCPUs (AMD EPYC).", "Our DFT code, DD-RSH-CAM single point (8 atoms, 54 k-points): 60 s on 16 vCPUs (Intel Xeon).", "Our DFT code, DD-RSH-CAM's screened stand-in single point with band energies (8 atoms, 54 k-points, bands at 5 k-points): 47 s on 16 vCPUs (AMD EPYC).", "Our DFT code, r²SCAN single point, 2 runs (8 atoms): 8 s (54 k-points) and 14 s (240 k-points) on 4 vCPUs (Intel Xeon).", "Our DFT code, r²SCAN single point with band energies, 3 runs (8 atoms): from 4 s (54 k-points, bands at 11 k-points) to 9 s (54 k-points, bands at 105 k-points) on 4 vCPUs, summing to 21 s.", "Our DFT code, HSE06 single point with band energies (8 atoms, 54 k-points, bands at 5 k-points): 39 s on 16 vCPUs (AMD EPYC).", "Our DFT code, r²SCAN DFPT Γ-point phonons, permittivity and Born charges with their ground state (8 atoms, 108 k-points, further k-points of its own for the field's response): 31 s on 16 vCPUs (Intel Xeon).", "pydefect, finite-size charge corrections, 8 runs: 2 to 3 s each on 4 vCPUs, summing to 20 s.", "Its runs, timed or not, include those on the perfect crystal, and the semilocal search for the defect's structures."]}}